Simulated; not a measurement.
{"series": "Core levels after adsorption of InMe3 on amorphous HfO₂", "what_changes": "how the surface is ended", "about": "These values are gathered from the members' own records, and the series may have further members that aren't given here. A pair of members is compared in the methods that have both. The methods disagree on it if two put it in opposite orders, each by more than any stated margin, and it's otherwise too close to tell if one is within that margin. Signs are counted likewise. A percentage is null where the mean size is within the margin. Agreement between methods doesn't show that they're right.", "quantities": [{"quantity": "In 3d5/2 binding energy from the clean face's vacuum level, in eV", "methods_and_checks": ["Plane-wave PAW DFT in VASP 6.6.1, as the difference of total energies with and without a core hole, corrected on a surface for the hole's periodic images. Each functional takes the same structure, which r²SCAN+rVV10 in our DFT code relaxed, mostly from a learned potential's proposal. Each element's binding energies are tied to one measured line, so the functionals' agreement on their size shows little, and it's their changes between members that test them. The runs have a frozen core, and on our test molecules r²SCAN's 2p shifts of Al, Si, P and S were on average 6 to 7% larger than all-electron PySCF's, by up to 0.6 eV, and some metals' were off by as large a share or more. A small shift whose initial- and final-state parts nearly cancel can be off by a larger one. A member with unlike atoms of an element gives the sort that its note names. Unless the quantity names an element, that atom can be of another element from one member to the next, as the one that binds comes first. Outside metals each face has its own zero, its vacuum level, so a change of binding energy between faces includes that of their potentials, and spectra wouldn't show it as it stands. Members can differ in their site and coverage, and their own records have the known errors."], "members": [{"member": "amorphous HfO₂ with 6.7 F per nm²", "note": "3d5/2 of In in InMe3, bonded to 3 C, and to O of the surface; its sort is unchecked against measurements", "r²SCAN": 449.98, "HSE06": 450.0, "PBEsol": 449.91}, {"member": "amorphous HfO₂ with 6.7 OH per nm²", "note": "3d5/2 of In in InMe3, bonded to 3 C, and to O of the surface; its sort is unchecked against measurements", "r²SCAN": 447.96, "HSE06": 447.97, "PBEsol": 447.94}], "agreement": {"margin": 0.1, "all methods": {"on_each_member's_sign": {"agree": 2, "disagree": 0}, "on_each_pair's_order": {"agree": 1, "disagree": 0}}, "HSE06 against r²SCAN": {"on_each_member's_sign": {"agree": 2, "disagree": 0}, "on_each_pair's_order": {"agree": 1, "disagree": 0}, "mean_difference": 0.015, "mean_absolute_difference_as_percent_of_the_mean_size": 0.0, "mean_absolute_difference_in_changes_between_members_as_percent_of_their_mean_size": 0.5}, "PBEsol against r²SCAN": {"on_each_member's_sign": {"agree": 2, "disagree": 0}, "on_each_pair's_order": {"agree": 1, "disagree": 0}, "mean_difference": -0.045, "mean_absolute_difference_as_percent_of_the_mean_size": 0.0, "mean_absolute_difference_in_changes_between_members_as_percent_of_their_mean_size": 2.5}}}, {"quantity": "shift from free InMe3's In bonded to 3 C, in eV", "methods_and_checks": ["Plane-wave PAW DFT in VASP 6.6.1, as the difference of total energies with and without a core hole, corrected on a surface for the hole's periodic images. Each functional takes the same structure, which r²SCAN+rVV10 in our DFT code relaxed, mostly from a learned potential's proposal. Each element's binding energies are tied to one measured line, so the functionals' agreement on their size shows little, and it's their changes between members that test them. The runs have a frozen core, and on our test molecules r²SCAN's 2p shifts of Al, Si, P and S were on average 6 to 7% larger than all-electron PySCF's, by up to 0.6 eV, and some metals' were off by as large a share or more. A small shift whose initial- and final-state parts nearly cancel can be off by a larger one. A member with unlike atoms of an element gives the sort that its note names. Unless the quantity names an element, that atom can be of another element from one member to the next, as the one that binds comes first. Outside metals each face has its own zero, its vacuum level, so a change of binding energy between faces includes that of their potentials, and spectra wouldn't show it as it stands. Members can differ in their site and coverage, and their own records have the known errors."], "members": [{"member": "amorphous HfO₂ with 6.7 F per nm²", "note": "3d5/2 of In in InMe3, bonded to 3 C, and to O of the surface; counted from free InMe3's In bonded to 3 C; its sort is unchecked against measurements", "r²SCAN": -0.51, "HSE06": -0.49, "PBEsol": -0.59}, {"member": "amorphous HfO₂ with 6.7 OH per nm²", "note": "3d5/2 of In in InMe3, bonded to 3 C, and to O of the surface; counted from free InMe3's In bonded to 3 C; its sort is unchecked against measurements", "r²SCAN": -2.53, "HSE06": -2.52, "PBEsol": -2.56}], "agreement": {"margin": 0.1, "all methods": {"on_each_member's_sign": {"agree": 2, "disagree": 0}, "on_each_pair's_order": {"agree": 1, "disagree": 0}}, "HSE06 against r²SCAN": {"on_each_member's_sign": {"agree": 2, "disagree": 0}, "on_each_pair's_order": {"agree": 1, "disagree": 0}, "mean_difference": 0.015, "mean_absolute_difference_as_percent_of_the_mean_size": 1.0, "mean_absolute_difference_in_changes_between_members_as_percent_of_their_mean_size": 0.5}, "PBEsol against r²SCAN": {"on_each_member's_sign": {"agree": 2, "disagree": 0}, "on_each_pair's_order": {"agree": 1, "disagree": 0}, "mean_difference": -0.055, "mean_absolute_difference_as_percent_of_the_mean_size": 3.6, "mean_absolute_difference_in_changes_between_members_as_percent_of_their_mean_size": 2.5}}}, {"quantity": "C 1s binding energy from the clean face's vacuum level, in eV", "methods_and_checks": ["Plane-wave PAW DFT in VASP 6.6.1, as the difference of total energies with and without a core hole, corrected on a surface for the hole's periodic images. Each functional takes the same structure, which r²SCAN+rVV10 in our DFT code relaxed, mostly from a learned potential's proposal. Each element's binding energies are tied to one measured line, so the functionals' agreement on their size shows little, and it's their changes between members that test them. The runs have a frozen core, and on our test molecules r²SCAN's 2p shifts of Al, Si, P and S were on average 6 to 7% larger than all-electron PySCF's, by up to 0.6 eV, and some metals' were off by as large a share or more. A small shift whose initial- and final-state parts nearly cancel can be off by a larger one. A member with unlike atoms of an element gives the sort that its note names. Unless the quantity names an element, that atom can be of another element from one member to the next, as the one that binds comes first. Outside metals each face has its own zero, its vacuum level, so a change of binding energy between faces includes that of their potentials, and spectra wouldn't show it as it stands. Members can differ in their site and coverage, and their own records have the known errors."], "members": [{"member": "amorphous HfO₂ with 6.7 F per nm²", "note": "1s of C in InMe3, bonded to 3 H and In, and to Hf of the surface; its sort is unchecked against measurements", "r²SCAN": 289.22, "HSE06": 289.3, "PBEsol": 289.27}, {"member": "amorphous HfO₂ with 6.7 OH per nm²", "note": "1s of C in InMe3, bonded to 3 H and In; its sort is unchecked against measurements", "r²SCAN": 287.27, "HSE06": 287.31, "PBEsol": 287.36}], "agreement": {"margin": 0.1, "all methods": {"on_each_member's_sign": {"agree": 2, "disagree": 0}, "on_each_pair's_order": {"agree": 1, "disagree": 0}}, "HSE06 against r²SCAN": {"on_each_member's_sign": {"agree": 2, "disagree": 0}, "on_each_pair's_order": {"agree": 1, "disagree": 0}, "mean_difference": 0.06, "mean_absolute_difference_as_percent_of_the_mean_size": 0.0, "mean_absolute_difference_in_changes_between_members_as_percent_of_their_mean_size": 2.1}, "PBEsol against r²SCAN": {"on_each_member's_sign": {"agree": 2, "disagree": 0}, "on_each_pair's_order": {"agree": 1, "disagree": 0}, "mean_difference": 0.07, "mean_absolute_difference_as_percent_of_the_mean_size": 0.0, "mean_absolute_difference_in_changes_between_members_as_percent_of_their_mean_size": 2.1}}}, {"quantity": "shift from free InMe3's C bonded to 3 H and In, in eV", "methods_and_checks": ["Plane-wave PAW DFT in VASP 6.6.1, as the difference of total energies with and without a core hole, corrected on a surface for the hole's periodic images. Each functional takes the same structure, which r²SCAN+rVV10 in our DFT code relaxed, mostly from a learned potential's proposal. Each element's binding energies are tied to one measured line, so the functionals' agreement on their size shows little, and it's their changes between members that test them. The runs have a frozen core, and on our test molecules r²SCAN's 2p shifts of Al, Si, P and S were on average 6 to 7% larger than all-electron PySCF's, by up to 0.6 eV, and some metals' were off by as large a share or more. A small shift whose initial- and final-state parts nearly cancel can be off by a larger one. A member with unlike atoms of an element gives the sort that its note names. Unless the quantity names an element, that atom can be of another element from one member to the next, as the one that binds comes first. Outside metals each face has its own zero, its vacuum level, so a change of binding energy between faces includes that of their potentials, and spectra wouldn't show it as it stands. Members can differ in their site and coverage, and their own records have the known errors."], "members": [{"member": "amorphous HfO₂ with 6.7 F per nm²", "note": "1s of C in InMe3, bonded to 3 H and In, and to Hf of the surface; counted from free InMe3's C bonded to 3 H and In; its sort is unchecked against measurements", "r²SCAN": -0.12, "HSE06": -0.08, "PBEsol": -0.2}, {"member": "amorphous HfO₂ with 6.7 OH per nm²", "note": "1s of C in InMe3, bonded to 3 H and In; counted from free InMe3's C bonded to 3 H and In; its sort is unchecked against measurements", "r²SCAN": -2.08, "HSE06": -2.07, "PBEsol": -2.11}], "agreement": {"margin": 0.1, "all methods": {"on_each_member's_sign": {"agree": 1, "disagree": 0, "too_close_to_tell": 1}, "on_each_pair's_order": {"agree": 1, "disagree": 0}}, "HSE06 against r²SCAN": {"on_each_member's_sign": {"agree": 1, "disagree": 0, "too_close_to_tell": 1}, "on_each_pair's_order": {"agree": 1, "disagree": 0}, "mean_difference": 0.025, "mean_absolute_difference_as_percent_of_the_mean_size": 2.3, "mean_absolute_difference_in_changes_between_members_as_percent_of_their_mean_size": 1.5}, "PBEsol against r²SCAN": {"on_each_member's_sign": {"agree": 2, "disagree": 0}, "on_each_pair's_order": {"agree": 1, "disagree": 0}, "mean_difference": -0.055, "mean_absolute_difference_as_percent_of_the_mean_size": 5.0, "mean_absolute_difference_in_changes_between_members_as_percent_of_their_mean_size": 2.6}}}, {"quantity": "shift from the substrate's own line, of a surface atom that the species has changed, in eV", "methods_and_checks": ["Plane-wave PAW DFT in VASP 6.6.1, as the difference of total energies with and without a core hole, corrected on a surface for the hole's periodic images. Each functional takes the same structure, which r²SCAN+rVV10 in our DFT code relaxed, mostly from a learned potential's proposal. Each element's binding energies are tied to one measured line, so the functionals' agreement on their size shows little, and it's their changes between members that test them. The runs have a frozen core, and on our test molecules r²SCAN's 2p shifts of Al, Si, P and S were on average 6 to 7% larger than all-electron PySCF's, by up to 0.6 eV, and some metals' were off by as large a share or more. A small shift whose initial- and final-state parts nearly cancel can be off by a larger one. A member with unlike atoms of an element gives the sort that its note names. Unless the quantity names an element, that atom can be of another element from one member to the next, as the one that binds comes first. Outside metals each face has its own zero, its vacuum level, so a change of binding energy between faces includes that of their potentials, and spectra wouldn't show it as it stands. Members can differ in their site and coverage, and their own records have the known errors."], "members": [{"member": "amorphous HfO₂ with 6.7 F per nm²", "note": "4f7/2 of surface Hf bonded to 5 O and F, and to C of the species; its sort is unchecked against measurements", "r²SCAN": 0.74, "HSE06": 0.78, "PBEsol": 0.67}, {"member": "amorphous HfO₂ with 6.7 OH per nm²", "note": "1s of surface O bonded to 3 Hf, and to In of the species; its sort is unchecked against measurements", "r²SCAN": 0.03, "HSE06": 0.03, "PBEsol": 0.0}], "agreement": {"margin": 0.1, "all methods": {"on_each_member's_sign": {"agree": 1, "disagree": 0, "too_close_to_tell": 1}, "on_each_pair's_order": {"agree": 1, "disagree": 0}}, "HSE06 against r²SCAN": {"on_each_member's_sign": {"agree": 1, "disagree": 0, "too_close_to_tell": 1}, "on_each_pair's_order": {"agree": 1, "disagree": 0}, "mean_difference": 0.02, "mean_absolute_difference_as_percent_of_the_mean_size": 5.2, "mean_absolute_difference_in_changes_between_members_as_percent_of_their_mean_size": 5.6}, "PBEsol against r²SCAN": {"on_each_member's_sign": {"agree": 1, "disagree": 0, "too_close_to_tell": 1}, "on_each_pair's_order": {"agree": 1, "disagree": 0}, "mean_difference": -0.05, "mean_absolute_difference_as_percent_of_the_mean_size": 13.0, "mean_absolute_difference_in_changes_between_members_as_percent_of_their_mean_size": 5.6}}}]}